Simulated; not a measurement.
{"material": "amorphous Y₀.₆Si₀.₄O₁.₇ on GaN", "family": "amorphous insulators on GaN and silicon carbide", "design": {"channel": "GaN", "host": "Y", "guest": "Si", "share": 0.4, "nitrogen": 0}, "what": "one cell of amorphous Y₀.₆Si₀.₄O₁.₇", "formula": "Y24O68Si16", "method": "Quenched from the melt with the learned potential PET-MAD, which also gave the vibrations, and relaxed with its cell in r²SCAN (our DFT code). The gap with vibrations is from one snapshot, so its difference from the gap at rest is noisy. A gap is at Γ. It passes over one filled level for every 20 anions, and up to as many empty ones that are spread over fewer than ten atoms. The optical permittivity is from r²SCAN in VASP.", "check_against_measurements": {"summary": "Barriers for holes were compared with 18 photoemission values from three groups, mostly of simple oxides on GaN. A change of insulator within one group's values was 0.63 eV off, against 1.03 eV for predicting no change, but among the metal oxides alone it was hardly better than predicting no change. Barriers for electrons failed the same check (1.6 eV off, no better than no change), and oxynitrides, the interface's own dipole and the other properties are unchecked.", "properties": {"barrier for holes": {"bar": "missed, with an error in a change of 0.63 eV, where 0.5 was allowed and predicting no change gives 1.03", "least_change_taken_as_resolved": "0.65 eV"}}, "failed": {"barrier for electrons": "an error in a change of 1.63 eV, against a bar of 0.50 and 1.60 for predicting no change"}}, "known_limit": "Against 12 measured cases on GaN and SiC, ten of this method's conduction edges were within about 0.8 eV, as often high as low. MgO's was about 3 eV too low, and that of an oxide of Al and Ti 1.5 eV too high. So a change in the barrier for electrons between insulators was no better than predicting none.", "caveats": ["By our own rule, a cell is partly crystallised if its cations' strongest Bragg peak is over half a perfect crystal's. Glassy ones have 0.15 to 0.4 of it, and some lie between.", "The hybrid's gaps of these glasses can miss those of real films by about 2 eV either way. Silica's is 9.9 eV against a measured 8.9 (Afanas'ev and Stesmans, 2000), and MgO's barriers on GaN are 2.3 eV for holes and 0.1 for electrons, against a measured 1.2 and 2.8 (Supardan and colleagues, 2019)."], "quench_ps": 13.8, "partly_crystallised": false, "density_g_cm3": 4.123, "optical_permittivity_zz": 3.187, "gap_ev": {"r2scan": 4.96, "hse06": 6.013, "dielectric_dependent_pbe0": 7.358, "dielectric_dependent_pbe0_with_vibrations": 6.956}, "cations": {"Si": {"anions_around": 4.0, "median_bond_angstrom": 1.631}, "Y": {"anions_around": 6.833, "median_bond_angstrom": 2.335}}, "largest_force_left_ev_angstrom": 0.027, "structure_from_learned_potential": {"lattice_angstrom": [[11.405, 0.0, 0.0], [0.0, 11.405, 0.0], [0.0, 0.0, 11.405]], "sites_fractional": [["Y", 0.5363, 0.4591, 0.1292], ["O", 0.4889, 0.9802, 0.4405], ["O", 0.2244, 0.9903, 0.296], ["Y", 0.0091, 0.65, 0.3312], ["Si", 0.8571, 0.7174, 0.5507], ["Y", 0.2435, 0.5832, 0.9406], ["O", 0.8446, 0.3857, 0.0207], ["Y", 0.2792, 0.5032, 0.2456], ["Si", 0.4001, 0.7444, 0.1389], ["O", 0.1728, 0.192, 0.3971], ["Si", 0.1989, 0.8556, 0.2709], ["O", 0.1354, 0.7435, 0.9412], ["O", 0.3262, 0.4799, 0.5861], ["Si", 0.3239, 0.3266, 0.0438], ["Si", 0.5367, 0.1174, 0.4489], ["Si", 0.687, 0.2326, 0.6516], ["Y", 0.4481, 0.0725, 0.7262], ["O", 0.4231, 0.1995, 0.4211], ["Y", 0.701, 0.0562, 0.9236], ["O", 0.3828, 0.34, 0.1781], ["O", 0.0422, 0.5207, 0.9087], ["O", 0.1625, 0.6319, 0.6603], ["O", 0.4154, 0.3813, 0.9517], ["Y", 0.3453, 0.0092, 0.9963], ["O", 0.1012, 0.8491, 0.164], ["O", 0.443, 0.039, 0.1685], ["Si", 0.0413, 0.1255, 0.9338], ["O", 0.1066, 0.0382, 0.0208], ["O", 0.2327, 0.4472, 0.7904], ["O", 0.6768, 0.8231, 0.3505], ["O", 0.7481, 0.4927, 0.4067], ["O", 0.9384, 0.0555, 0.5215], ["O", 0.6245, 0.3379, 0.7242], ["O", 0.4609, 0.7403, 0.4816], ["Y", 0.8357, 0.1512, 0.3899], ["O", 0.918, 0.4976, 0.2454], ["O", 0.3009, 0.8842, 0.5392], ["O", 0.0911, 0.6257, 0.1361], ["O", 0.2185, 0.4243, 0.051], ["Si", 0.0659, 0.7495, 0.0647], ["O", 0.5987, 0.5749, 0.7622], ["O", 0.5342, 0.7653, 0.1799], ["O", 0.1281, 0.3483, 0.2416], ["Y", 0.3231, 0.1557, 0.2494], ["Y", 0.603, 0.9577, 0.2247], ["O", 0.8815, 0.4196, 0.7332], ["O", 0.8033, 0.6385, 0.887], ["Y", 0.7334, 0.7255, 0.0501], ["O", 0.8922, 0.812, 0.4468], ["Si", 0.4427, 0.8741, 0.5285], ["O", 0.3718, 0.6068, 0.1012], ["O", 0.9911, 0.1476, 0.2549], ["Si", 0.5363, 0.6361, 0.8781], ["O", 0.915, 0.0587, 0.911], ["O", 0.7891, 0.155, 0.0876], ["Y", 0.9743, 0.687, 0.832], ["O", 0.9409, 0.6081, 0.516], ["O", 0.7577, 0.1517, 0.7435], ["O", 0.7185, 0.6902, 0.5498], ["O", 0.5099, 0.0607, 0.8975], ["O", 0.9653, 0.3039, 0.4109], ["O", 0.8855, 0.779, 0.676], ["Si", 0.2032, 0.4972, 0.6587], ["O", 0.584, 0.1438, 0.5845], ["O", 0.7472, 0.3386, 0.227], ["O", 0.5125, 0.8944, 0.6509], ["O", 0.9361, 0.7873, 0.0176], ["O", 0.6404, 0.118, 0.3546], ["Y", 0.0223, 0.4296, 0.0881], ["Y", 0.8898, 0.4218, 0.5406], ["Y", 0.2823, 0.2787, 0.542], ["Y", 0.2657, 0.6912, 0.5016], ["O", 0.7251, 0.9232, 0.0722], ["O", 0.0849, 0.9433, 0.6844], ["Si", 0.8145, 0.8412, 0.3297], ["Y", 0.5983, 0.6414, 0.3782], ["O", 0.5822, 0.7677, 0.8969], ["Si", 0.0638, 0.2516, 0.3222], ["O", 0.1769, 0.5729, 0.3848], ["Si", 0.781, 0.4737, 0.2709], ["O", 0.0349, 0.262, 0.9709], ["O", 0.1298, 0.8089, 0.3884], ["O", 0.4018, 0.6114, 0.8453], ["Si", 0.7577, 0.2927, 0.0873], ["Y", 0.1213, 0.9992, 0.4793], ["O", 0.3502, 0.8269, 0.0388], ["Y", 0.4442, 0.4194, 0.761], ["O", 0.6945, 0.5645, 0.2002], ["O", 0.4608, 0.5285, 0.3086], ["O", 0.3879, 0.2528, 0.6924], ["O", 0.2214, 0.107, 0.6101], ["O", 0.7669, 0.2691, 0.5411], ["O", 0.8641, 0.752, 0.2323], ["O", 0.636, 0.3202, 0.0219], ["Y", 0.7378, 0.4559, 0.8602], ["O", 0.1104, 0.396, 0.6114], ["O", 0.2836, 0.0094, 0.8089], ["O", 0.2884, 0.1913, 0.0453], ["Y", 0.895, 0.0036, 0.7059], ["Y", 0.6653, 0.7784, 0.7209], ["Si", 0.1742, 0.0429, 0.7282], ["O", 0.5978, 0.565, 0.9857], ["O", 0.8321, 0.9759, 0.2894], ["O", 0.746, 0.9264, 0.7929], ["Y", 0.0471, 0.3613, 0.8045], ["O", 0.0913, 0.1435, 0.7956], ["O", 0.3094, 0.7654, 0.2556], ["Y", 0.9237, 0.9951, 0.1142]]}, "structure_after_r2scan": {"lattice_angstrom": [[11.527, 0.274, -0.203], [0.274, 10.898, 0.054], [-0.203, 0.054, 11.781]], "sites_fractional": [["Y", 0.5312, 0.451, 0.1226], ["O", 0.5065, 0.98, 0.4337], ["O", 0.228, 0.9902, 0.3065], ["Y", 0.0302, 0.6293, 0.3398], ["Si", 0.8517, 0.7142, 0.5584], ["Y", 0.2388, 0.5956, 0.9401], ["O", 0.8282, 0.3941, 0.02], ["Y", 0.2827, 0.5013, 0.2349], ["Si", 0.3973, 0.7444, 0.1328], ["O", 0.1661, 0.194, 0.4057], ["Si", 0.2033, 0.8528, 0.2757], ["O", 0.12, 0.7558, 0.9601], ["O", 0.3277, 0.481, 0.5976], ["Si", 0.3171, 0.3184, 0.0347], ["Si", 0.5263, 0.1315, 0.435], ["Si", 0.6743, 0.2204, 0.6452], ["Y", 0.4683, 0.0672, 0.7233], ["O", 0.4016, 0.2025, 0.4071], ["Y", 0.7243, 0.0485, 0.9171], ["O", 0.3782, 0.3323, 0.1647], ["O", 0.0314, 0.5364, 0.9134], ["O", 0.1695, 0.6536, 0.6326], ["O", 0.4076, 0.3678, 0.9463], ["Y", 0.3829, 0.0109, 0.9862], ["O", 0.1075, 0.8576, 0.1691], ["O", 0.4406, 0.0379, 0.1683], ["Si", 0.0132, 0.1356, 0.9175], ["O", 0.0268, 0.0236, 0.0043], ["O", 0.2241, 0.4694, 0.7885], ["O", 0.694, 0.7912, 0.3246], ["O", 0.7572, 0.4775, 0.3951], ["O", 0.9486, 0.0632, 0.515], ["O", 0.6288, 0.3257, 0.7327], ["O", 0.4783, 0.7348, 0.4732], ["Y", 0.8271, 0.1673, 0.3918], ["O", 0.9181, 0.5112, 0.233], ["O", 0.3219, 0.8897, 0.5365], ["O", 0.1088, 0.6205, 0.1514], ["O", 0.2114, 0.4234, 0.0397], ["Si", 0.0653, 0.7482, 0.0837], ["O", 0.5897, 0.5782, 0.7652], ["O", 0.5319, 0.7655, 0.1655], ["O", 0.122, 0.3332, 0.2323], ["Y", 0.308, 0.1537, 0.2413], ["Y", 0.6047, 0.9599, 0.2288], ["O", 0.8831, 0.4259, 0.7321], ["O", 0.7852, 0.6455, 0.8862], ["Y", 0.7076, 0.7224, 0.0502], ["O", 0.8411, 0.8466, 0.4896], ["Si", 0.4614, 0.8733, 0.5226], ["O", 0.3723, 0.6019, 0.0945], ["O", 0.9866, 0.1363, 0.2717], ["Si", 0.5258, 0.6418, 0.8757], ["O", 0.8987, 0.1253, 0.8334], ["O", 0.8159, 0.1468, 0.0689], ["Y", 0.9487, 0.7268, 0.863], ["O", 0.9394, 0.6159, 0.4999], ["O", 0.706, 0.092, 0.7125], ["O", 0.7251, 0.6595, 0.5695], ["O", 0.5343, 0.0576, 0.8916], ["O", 0.9629, 0.3208, 0.405], ["O", 0.8917, 0.7624, 0.6818], ["Si", 0.2005, 0.5121, 0.6556], ["O", 0.5624, 0.1728, 0.5642], ["O", 0.7821, 0.3202, 0.2253], ["O", 0.5363, 0.8888, 0.6412], ["O", 0.9261, 0.7688, 0.0569], ["O", 0.6266, 0.1463, 0.3473], ["Y", 0.0167, 0.4328, 0.08], ["Y", 0.8879, 0.4248, 0.5473], ["Y", 0.2767, 0.2829, 0.5423], ["Y", 0.2888, 0.6829, 0.4955], ["O", 0.719, 0.9221, 0.0813], ["O", 0.0869, 0.9518, 0.7017], ["Si", 0.8162, 0.8518, 0.3526], ["Y", 0.6041, 0.6228, 0.3729], ["O", 0.5722, 0.778, 0.8937], ["Si", 0.0578, 0.2504, 0.3251], ["O", 0.2019, 0.5485, 0.3882], ["Si", 0.7919, 0.4664, 0.2635], ["O", 0.0225, 0.2731, 0.9672], ["O", 0.1465, 0.7975, 0.3896], ["O", 0.3932, 0.6188, 0.8454], ["Si", 0.765, 0.285, 0.087], ["Y", 0.1311, 0.0035, 0.4863], ["O", 0.3407, 0.829, 0.0335], ["Y", 0.4393, 0.4154, 0.7653], ["O", 0.6918, 0.5525, 0.1948], ["O", 0.4665, 0.52, 0.2975], ["O", 0.3854, 0.2498, 0.6937], ["O", 0.2109, 0.1162, 0.6197], ["O", 0.771, 0.262, 0.5582], ["O", 0.923, 0.7945, 0.286], ["O", 0.6311, 0.2963, 0.0484], ["Y", 0.7428, 0.4559, 0.8506], ["O", 0.109, 0.4078, 0.6131], ["O", 0.3052, 0.0054, 0.8035], ["O", 0.2789, 0.1786, 0.0368], ["Y", 0.8947, 0.9956, 0.6834], ["Y", 0.6825, 0.7649, 0.7369], ["Si", 0.1829, 0.0488, 0.7399], ["O", 0.5885, 0.5622, 0.981], ["O", 0.7975, 0.9914, 0.304], ["O", 0.8006, 0.8913, 0.8318], ["Y", 0.0535, 0.374, 0.8062], ["O", 0.1179, 0.1523, 0.8207], ["O", 0.3148, 0.7596, 0.2489], ["Y", 0.9203, 0.9832, 0.1478]]}, "run_times": ["r²SCAN and HSE06 on the channel's crystal in our DFT code (4 atoms): 11 s on 16 vCPUs (Intel Xeon).", "melt, quench and vibrations of the glass with PET-MAD, 6 runs (108 atoms): 786 to 2,354 s each on 4 vCPUs (AMD EPYC, Intel Xeon).", "r²SCAN relaxation of the glass in our DFT code, 6 runs (108 atoms): 112 to 362 s each on 16 vCPUs (AMD EPYC, Intel Xeon).", "levels of the glass in our DFT code, once with HSE06 and twice with dielectric-dependent PBE0, 6 runs (108 atoms): 221 to 355 s each on 16 vCPUs (AMD EPYC, Intel Xeon).", "melt and quench of the insulator on the channel with PET-MAD, 10 runs (285 atoms): 1,086 to 1,793 s each on 16 vCPUs (AMD EPYC).", "r²SCAN relaxation of the stack in our DFT code, 10 runs (375 atoms): 290 to 603 s each on 16 vCPUs (AMD EPYC, Intel Xeon)."]}